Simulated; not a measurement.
{"formula": "C18H32MnN2O8P2", "space_group": "P-1", "property": "infrared spectrum", "method": {"name": "r²SCAN+rVV10, from the harmonic vibrations at Γ and the Born charges, with those charges from Berry phases, and with the electronic permittivity in HSE06", "program": "dft", "known_error": "In our tests of r²SCAN on 200 measured infrared and Raman lines of 41 crystals, half of the frequencies were within 1.6% and nine in ten within 7%, soft ones worst, but no intensity was compared with a measurement; none of those tests was on a magnet."}, "notes": ["In our tests HSE06's electronic permittivity was 5% below the measured one in MnO, and 7 to 25% below PBEsol+U's in four oxides.", "By symmetry, the optical modes are 93Ag, seen in Raman spectra alone; and 93Au, seen in infrared spectra alone.", "Only a few kinds of bond are examined in naming a mode's motion, so it may also stretch others.", "The lines are at their harmonic, transverse frequencies. Stability away from Γ wasn't calculated. Intensities are areas, averaged over directions and for a mole of the formula as it's written. A relative one has the largest as 100, and is null where symmetry forbids the line. Only the main shares of the kinetic energy are given.", "The remaining notes are on the crystal's structure and ground state.", "Without a U, the gap in r²SCAN+rVV10 of a compound with moments on an open d shell can be several times too narrow.", "r²SCAN+rVV10 can choose the wrong magnetic order, or give one to a crystal that really has none."], "caution": "Some of these results are doubtful; see the notes after them.", "values": {"infrared_active_lines": 93, "strongest_line_cm-1": 2735, "its_intensity_km_per_mol": 7499, "total_intensity_km_per_mol": 23448, "highest_polar_longitudinal_frequency_cm-1": 3532, "lines": [{"frequency_cm-1": 53, "symmetry": "Ag", "relative_intensity": null, "raman_active": true, "kinetic_energy": "C 69%, H 23%", "motion": "turns C₄H₁₀PO₃ groups"}, {"frequency_cm-1": 56, "symmetry": "Au", "relative_intensity": 0, "raman_active": false, "kinetic_energy": "C 53%, O 23%"}, {"frequency_cm-1": 63, "symmetry": "Ag", "relative_intensity": null, "raman_active": true, "kinetic_energy": "C 65%, H 23%", "motion": "turns C₄H₁₀PO₃ groups"}, {"frequency_cm-1": 63, "symmetry": "Au", "relative_intensity": 0, "raman_active": false, "kinetic_energy": "C 69%, H 28%"}, {"frequency_cm-1": 70, "symmetry": "Au", "relative_intensity": 0, "raman_active": false, "kinetic_energy": "C 72%"}, {"frequency_cm-1": 75, "symmetry": "Au", "relative_intensity": 0, "raman_active": false, "kinetic_energy": "C 69%"}, {"frequency_cm-1": 77, "symmetry": "Ag", "relative_intensity": null, "raman_active": true, "kinetic_energy": "O 38%, C 33%, P 17%", "motion": "shifts C₄H₁₀PO₃ groups"}, {"frequency_cm-1": 84, "symmetry": "Au", "relative_intensity": 0, "raman_active": false, "kinetic_energy": "C 44%, O 31%"}, {"frequency_cm-1": 90, "symmetry": "Ag", "relative_intensity": null, "raman_active": true, "kinetic_energy": "C 66%, H 17%"}, {"frequency_cm-1": 92, "symmetry": "Au", "relative_intensity": 0, "raman_active": false, "kinetic_energy": "C 39%, O 32%"}, {"frequency_cm-1": 103, "symmetry": "Ag", "relative_intensity": null, "raman_active": true, "kinetic_energy": "C 52%, O 17%"}, {"frequency_cm-1": 109, "symmetry": "Ag", "relative_intensity": null, "raman_active": true, "kinetic_energy": "O 45%, C 24%, P 22%", "motion": "shifts C₄H₁₀PO₃ groups"}, {"frequency_cm-1": 121, "symmetry": "Au", "relative_intensity": 0, "raman_active": false, "kinetic_energy": "C 31%, Mn 28%, O 17%"}, {"frequency_cm-1": 122, "symmetry": "Ag", "relative_intensity": null, "raman_active": true, "kinetic_energy": "C 58%, N 23%", "motion": "turns C₁₀H₈N₂ groups"}, {"frequency_cm-1": 123, "symmetry": "Au", "relative_intensity": 0, "raman_active": false, "kinetic_energy": "C 37%, Mn 27%, O 17%"}, {"frequency_cm-1": 142, "symmetry": "Ag", "relative_intensity": null, "raman_active": true, "kinetic_energy": "C 66%, H 17%", "motion": "turns C₁₀H₈N₂ groups"}, {"frequency_cm-1": 156, "symmetry": "Au", "relative_intensity": 0, "raman_active": false, "kinetic_energy": "C 57%, N 19%", "motion": "bends C₁₀H₈N₂ groups"}, {"frequency_cm-1": 160, "symmetry": "Ag", "relative_intensity": null, "raman_active": true, "kinetic_energy": "O 69%, C 16%"}, {"frequency_cm-1": 162, "symmetry": "Au", "relative_intensity": 0, "raman_active": false, "kinetic_energy": "O 69%", "motion": "shifts H₂O groups"}, {"frequency_cm-1": 173, "symmetry": "Ag", "relative_intensity": null, "raman_active": true, "kinetic_energy": "O 60%"}, {"frequency_cm-1": 190, "symmetry": "Au", "relative_intensity": 1, "raman_active": false, "kinetic_energy": "Mn 43%, O 25%, C 20%"}, {"frequency_cm-1": 199, "symmetry": "Ag", "relative_intensity": null, "raman_active": true, "kinetic_energy": "O 73%", "motion": "bends C₄H₁₀PO₃ groups"}, {"frequency_cm-1": 205, "symmetry": "Au", "relative_intensity": 0, "raman_active": false, "kinetic_energy": "O 62%, C 16%", "motion": "bends C₄H₁₀PO₃ groups"}, {"frequency_cm-1": 208, "symmetry": "Ag", "relative_intensity": null, "raman_active": true, "kinetic_energy": "O 56%, C 22%"}, {"frequency_cm-1": 210, "symmetry": "Au", "relative_intensity": 0, "raman_active": false, "kinetic_energy": "O 57%, H 17%"}, {"frequency_cm-1": 215, "symmetry": "Au", "relative_intensity": 0, "raman_active": false, "kinetic_energy": "Mn 65%, C 22%"}, {"frequency_cm-1": 219, "symmetry": "Ag", "relative_intensity": null, "raman_active": true, "kinetic_energy": "O 52%, C 27%, H 20%", "motion": "bends C₄H₁₀PO₃ groups"}, {"frequency_cm-1": 228, "symmetry": "Au", "relative_intensity": 0, "raman_active": false, "kinetic_energy": "C 44%, H 21%, O 19%"}, {"frequency_cm-1": 231, "symmetry": "Ag", "relative_intensity": null, "raman_active": true, "kinetic_energy": "O 65%, H 25%"}, {"frequency_cm-1": 232, "symmetry": "Ag", "relative_intensity": null, "raman_active": true, "kinetic_energy": "H 81%", "motion": "bends C₄H₁₀PO₃ groups"}, {"frequency_cm-1": 233, "symmetry": "Au", "relative_intensity": 0, "raman_active": false, "kinetic_energy": "C 35%, H 26%, O 18%"}, {"frequency_cm-1": 254, "symmetry": "Au", "relative_intensity": 0, "raman_active": false, "kinetic_energy": "H 70%", "motion": "bends C₄H₁₀PO₃ groups"}, {"frequency_cm-1": 269, "symmetry": "Ag", "relative_intensity": null, "raman_active": true, "kinetic_energy": "C 54%, N 31%", "motion": "bends C₁₀H₈N₂ groups"}, {"frequency_cm-1": 271, "symmetry": "Au", "relative_intensity": 1, "raman_active": false, "kinetic_energy": "H 43%, O 43%", "motion": "bends C₄H₁₀PO₃ groups"}, {"frequency_cm-1": 281, "symmetry": "Ag", "relative_intensity": null, "raman_active": true, "kinetic_energy": "H 78%", "motion": "bends C₄H₁₀PO₃ groups"}, {"frequency_cm-1": 287, "symmetry": "Au", "relative_intensity": 1, "raman_active": false, "kinetic_energy": "H 49%, O 38%", "motion": "bends C₄H₁₀PO₃ groups"}, {"frequency_cm-1": 294, "symmetry": "Ag", "relative_intensity": null, "raman_active": true, "kinetic_energy": "O 59%, H 23%, C 16%", "motion": "shifts H₂O groups"}, {"frequency_cm-1": 306, "symmetry": "Au", "relative_intensity": 0, "raman_active": false, "kinetic_energy": "C 36%, O 34%, H 23%", "motion": "bends C₄H₁₀PO₃ groups"}, {"frequency_cm-1": 314, "symmetry": "Ag", "relative_intensity": null, "raman_active": true, "kinetic_energy": "C 34%, H 33%, O 29%", "motion": "bends C₄H₁₀PO₃ groups"}, {"frequency_cm-1": 318, "symmetry": "Au", "relative_intensity": 1, "raman_active": false, "kinetic_energy": "O 37%, C 28%, H 27%", "motion": "bends C₄H₁₀PO₃ groups"}, {"frequency_cm-1": 318, "symmetry": "Ag", "relative_intensity": null, "raman_active": true, "kinetic_energy": "H 79%", "motion": "bends C₄H₁₀PO₃ groups"}, {"frequency_cm-1": 330, "symmetry": "Au", "relative_intensity": 0, "raman_active": false, "kinetic_energy": "H 94%", "motion": "bends C₄H₁₀PO₃ groups"}, {"frequency_cm-1": 337, "symmetry": "Ag", "relative_intensity": null, "raman_active": true, "kinetic_energy": "O 35%, H 30%, C 29%", "motion": "bends C₄H₁₀PO₃ groups"}, {"frequency_cm-1": 339, "symmetry": "Au", "relative_intensity": 1, "raman_active": false, "kinetic_energy": "O 37%, C 29%, H 23%", "motion": "bends C₄H₁₀PO₃ groups"}, {"frequency_cm-1": 352, "symmetry": "Au", "relative_intensity": 0, "raman_active": false, "kinetic_energy": "O 57%, H 15%", "motion": "stretches Mn–O"}, {"frequency_cm-1": 356, "symmetry": "Ag", "relative_intensity": null, "raman_active": true, "kinetic_energy": "C 40%, O 26%, H 22%", "motion": "bends C₄H₁₀PO₃ groups"}, {"frequency_cm-1": 371, "symmetry": "Ag", "relative_intensity": null, "raman_active": true, "kinetic_energy": "C 58%, N 20%", "motion": "bends C₁₀H₈N₂ groups"}, {"frequency_cm-1": 382, "symmetry": "Au", "relative_intensity": 0, "raman_active": false, "kinetic_energy": "C 66%, H 34%", "motion": "bends C₁₀H₈N₂ groups"}, {"frequency_cm-1": 393, "symmetry": "Ag", "relative_intensity": null, "raman_active": true, "kinetic_energy": "C 67%, H 30%", "motion": "bends C₁₀H₈N₂ groups"}, {"frequency_cm-1": 402, "symmetry": "Ag", "relative_intensity": null, "raman_active": true, "kinetic_energy": "O 40%, C 37%, H 23%", "motion": "bends C₄H₁₀PO₃ groups"}, {"frequency_cm-1": 409, "symmetry": "Au", "relative_intensity": 0, "raman_active": false, "kinetic_energy": "C 46%, H 31%, O 22%", "motion": "bends C₄H₁₀PO₃ groups"}, {"frequency_cm-1": 420, "symmetry": "Au", "relative_intensity": 0, "raman_active": false, "kinetic_energy": "C 42%, O 33%, H 24%", "motion": "bends C₄H₁₀PO₃ groups"}, {"frequency_cm-1": 421, "symmetry": "Ag", "relative_intensity": null, "raman_active": true, "kinetic_energy": "O 42%, C 34%, H 23%", "motion": "bends C₄H₁₀PO₃ groups"}, {"frequency_cm-1": 431, "symmetry": "Ag", "relative_intensity": null, "raman_active": true, "kinetic_energy": "C 81%, H 17%", "motion": "bends C₁₀H₈N₂ groups"}, {"frequency_cm-1": 463, "symmetry": "Au", "relative_intensity": 1, "raman_active": false, "kinetic_energy": "C 59%, N 26%, H 15%", "motion": "bends C₁₀H₈N₂ groups"}, {"frequency_cm-1": 476, "symmetry": "Ag", "relative_intensity": null, "raman_active": true, "kinetic_energy": "O 43%, P 22%, C 22%", "motion": "bends C₄H₁₀PO₃ groups"}, {"frequency_cm-1": 497, "symmetry": "Au", "relative_intensity": 4, "raman_active": false, "kinetic_energy": "O 39%, C 26%, H 18%", "motion": "bends C₄H₁₀PO₃ groups"}, {"frequency_cm-1": 498, "symmetry": "Ag", "relative_intensity": null, "raman_active": true, "kinetic_energy": "O 37%, C 27%, P 19%", "motion": "bends C₄H₁₀PO₃ groups"}, {"frequency_cm-1": 520, "symmetry": "Ag", "relative_intensity": null, "raman_active": true, "kinetic_energy": "O 62%", "motion": "bends C₄H₁₀PO₃ groups"}, {"frequency_cm-1": 524, "symmetry": "Au", "relative_intensity": 2, "raman_active": false, "kinetic_energy": "O 57%, P 20%", "motion": "bends C₄H₁₀PO₃ groups"}, {"frequency_cm-1": 528, "symmetry": "Au", "relative_intensity": 2, "raman_active": false, "kinetic_energy": "O 60%, P 21%", "motion": "bends C₄H₁₀PO₃ groups"}, {"frequency_cm-1": 586, "symmetry": "Ag", "relative_intensity": null, "raman_active": true, "kinetic_energy": "C 52%, H 32%, N 16%", "motion": "bends C₁₀H₈N₂ groups"}, {"frequency_cm-1": 614, "symmetry": "Ag", "relative_intensity": null, "raman_active": true, "kinetic_energy": "H 89%", "motion": "turns H₂O groups"}, {"frequency_cm-1": 614, "symmetry": "Au", "relative_intensity": 3, "raman_active": false, "kinetic_energy": "H 92%", "motion": "turns H₂O groups"}, {"frequency_cm-1": 638, "symmetry": "Au", "relative_intensity": 0, "raman_active": false, "kinetic_energy": "C 66%, N 28%", "motion": "bends C₁₀H₈N₂ groups"}, {"frequency_cm-1": 650, "symmetry": "Au", "relative_intensity": 2, "raman_active": false, "kinetic_energy": "P 32%, C 31%, O 19%", "motion": "stretches C–P"}, {"frequency_cm-1": 657, "symmetry": "Ag", "relative_intensity": null, "raman_active": true, "kinetic_energy": "C 34%, P 30%, H 18%", "motion": "stretches C–P"}, {"frequency_cm-1": 674, "symmetry": "Ag", "relative_intensity": null, "raman_active": true, "kinetic_energy": "C 87%", "motion": "bends C₁₀H₈N₂ groups"}, {"frequency_cm-1": 689, "symmetry": "Au", "relative_intensity": 0, "raman_active": false, "kinetic_energy": "C 90%", "motion": "bends C₁₀H₈N₂ groups"}, {"frequency_cm-1": 754, "symmetry": "Ag", "relative_intensity": null, "raman_active": true, "kinetic_energy": "C 47%, H 34%, N 18%", "motion": "bends C₁₀H₈N₂ groups"}, {"frequency_cm-1": 755, "symmetry": "Au", "relative_intensity": 0, "raman_active": false, "kinetic_energy": "C 67%, N 17%, H 16%", "motion": "bends C₁₀H₈N₂ groups"}, {"frequency_cm-1": 768, "symmetry": "Ag", "relative_intensity": null, "raman_active": true, "kinetic_energy": "H 92%", "motion": "turns H₂O groups"}, {"frequency_cm-1": 775, "symmetry": "Au", "relative_intensity": 10, "raman_active": false, "kinetic_energy": "H 92%", "motion": "turns H₂O groups"}, {"frequency_cm-1": 783, "symmetry": "Ag", "relative_intensity": null, "raman_active": true, "kinetic_energy": "C 69%, N 17%"}, {"frequency_cm-1": 802, "symmetry": "Au", "relative_intensity": 5, "raman_active": false, "kinetic_energy": "H 90%", "motion": "turns H₂O groups"}, {"frequency_cm-1": 811, "symmetry": "Ag", "relative_intensity": null, "raman_active": true, "kinetic_energy": "H 93%", "motion": "turns H₂O groups"}, {"frequency_cm-1": 820, "symmetry": "Au", "relative_intensity": 1, "raman_active": false, "kinetic_energy": "H 81%, C 17%", "motion": "bends C₁₀H₈N₂ groups"}, {"frequency_cm-1": 839, "symmetry": "Au", "relative_intensity": 0, "raman_active": false, "kinetic_energy": "C 58%, H 35%"}, {"frequency_cm-1": 840, "symmetry": "Ag", "relative_intensity": null, "raman_active": true, "kinetic_energy": "C 62%, H 34%", "motion": "stretches C–C symmetrically"}, {"frequency_cm-1": 871, "symmetry": "Ag", "relative_intensity": null, "raman_active": true, "kinetic_energy": "C 54%, H 45%", "motion": "bends C₁₀H₈N₂ groups"}, {"frequency_cm-1": 873, "symmetry": "Au", "relative_intensity": 0, "raman_active": false, "kinetic_energy": "H 71%, C 20%", "motion": "bends C₁₀H₈N₂ groups"}, {"frequency_cm-1": 883, "symmetry": "Au", "relative_intensity": 8, "raman_active": false, "kinetic_energy": "O 53%, P 28%, H 15%", "motion": "stretches P–O"}, {"frequency_cm-1": 895, "symmetry": "Ag", "relative_intensity": null, "raman_active": true, "kinetic_energy": "O 56%, P 29%", "motion": "stretches P–O"}, {"frequency_cm-1": 906, "symmetry": "Ag", "relative_intensity": null, "raman_active": true, "kinetic_energy": "H 72%, C 17%", "motion": "bends C₁₀H₈N₂ groups"}, {"frequency_cm-1": 930, "symmetry": "Ag", "relative_intensity": null, "raman_active": true, "kinetic_energy": "H 95%", "motion": "bends C₄H₁₀PO₃ groups"}, {"frequency_cm-1": 948, "symmetry": "Au", "relative_intensity": 5, "raman_active": false, "kinetic_energy": "H 81%", "motion": "bends C₄H₁₀PO₃ groups"}, {"frequency_cm-1": 949, "symmetry": "Ag", "relative_intensity": null, "raman_active": true, "kinetic_energy": "H 59%, C 41%", "motion": "bends C₄H₁₀PO₃ groups"}, {"frequency_cm-1": 955, "symmetry": "Au", "relative_intensity": 0, "raman_active": false, "kinetic_energy": "H 69%, C 30%", "motion": "bends C₄H₁₀PO₃ groups"}, {"frequency_cm-1": 958, "symmetry": "Ag", "relative_intensity": null, "raman_active": true, "kinetic_energy": "H 67%, C 33%", "motion": "bends C₄H₁₀PO₃ groups"}, {"frequency_cm-1": 959, "symmetry": "Au", "relative_intensity": 0, "raman_active": false, "kinetic_energy": "H 57%, C 43%", "motion": "bends C₄H₁₀PO₃ groups"}, {"frequency_cm-1": 966, "symmetry": "Au", "relative_intensity": 0, "raman_active": false, "kinetic_energy": "H 76%, C 23%", "motion": "bends C₄H₁₀PO₃ groups"}, {"frequency_cm-1": 966, "symmetry": "Ag", "relative_intensity": null, "raman_active": true, "kinetic_energy": "H 69%, C 31%", "motion": "bends C₄H₁₀PO₃ groups"}, {"frequency_cm-1": 996, "symmetry": "Ag", "relative_intensity": null, "raman_active": true, "kinetic_energy": "H 74%, C 25%", "motion": "bends C₁₀H₈N₂ groups"}, {"frequency_cm-1": 1005, "symmetry": "Au", "relative_intensity": 0, "raman_active": false, "kinetic_energy": "H 71%, C 28%", "motion": "bends C₁₀H₈N₂ groups"}, {"frequency_cm-1": 1009, "symmetry": "Au", "relative_intensity": 0, "raman_active": false, "kinetic_energy": "H 74%, C 26%", "motion": "bends C₁₀H₈N₂ groups"}, {"frequency_cm-1": 1011, "symmetry": "Ag", "relative_intensity": null, "raman_active": true, "kinetic_energy": "H 68%, C 30%", "motion": "bends C₁₀H₈N₂ groups"}, {"frequency_cm-1": 1021, "symmetry": "Ag", "relative_intensity": null, "raman_active": true, "kinetic_energy": "O 62%, P 25%", "motion": "stretches P–O symmetrically"}, {"frequency_cm-1": 1022, "symmetry": "Ag", "relative_intensity": null, "raman_active": true, "kinetic_energy": "H 61%, C 33%", "motion": "bends C₄H₁₀PO₃ groups"}, {"frequency_cm-1": 1027, "symmetry": "Au", "relative_intensity": 0, "raman_active": false, "kinetic_energy": "C 61%, N 25%"}, {"frequency_cm-1": 1031, "symmetry": "Au", "relative_intensity": 0, "raman_active": false, "kinetic_energy": "H 64%, C 33%", "motion": "bends C₄H₁₀PO₃ groups"}, {"frequency_cm-1": 1035, "symmetry": "Ag", "relative_intensity": null, "raman_active": true, "kinetic_energy": "C 55%, N 27%, H 16%"}, {"frequency_cm-1": 1037, "symmetry": "Au", "relative_intensity": 0, "raman_active": false, "kinetic_energy": "H 69%, C 30%", "motion": "bends C₄H₁₀PO₃ groups"}, {"frequency_cm-1": 1038, "symmetry": "Ag", "relative_intensity": null, "raman_active": true, "kinetic_energy": "H 63%, C 33%", "motion": "bends C₄H₁₀PO₃ groups"}, {"frequency_cm-1": 1059, "symmetry": "Au", "relative_intensity": 0, "raman_active": false, "kinetic_energy": "C 85%", "motion": "bends C₁₀H₈N₂ groups"}, {"frequency_cm-1": 1061, "symmetry": "Au", "relative_intensity": 12, "raman_active": false, "kinetic_energy": "O 64%, P 28%", "motion": "stretches P–O symmetrically"}, {"frequency_cm-1": 1072, "symmetry": "Au", "relative_intensity": 1, "raman_active": false, "kinetic_energy": "H 59%, C 27%", "motion": "bends C₁₀H₈N₂ groups"}, {"frequency_cm-1": 1104, "symmetry": "Ag", "relative_intensity": null, "raman_active": true, "kinetic_energy": "C 48%, H 40%"}, {"frequency_cm-1": 1113, "symmetry": "Ag", "relative_intensity": null, "raman_active": true, "kinetic_energy": "H 69%, C 24%", "motion": "bends C₁₀H₈N₂ groups"}, {"frequency_cm-1": 1131, "symmetry": "Au", "relative_intensity": 20, "raman_active": false, "kinetic_energy": "O 40%, P 33%, H 17%", "motion": "stretches P–O antisymmetrically"}, {"frequency_cm-1": 1152, "symmetry": "Au", "relative_intensity": 6, "raman_active": false, "kinetic_energy": "H 41%, C 31%"}, {"frequency_cm-1": 1154, "symmetry": "Ag", "relative_intensity": null, "raman_active": true, "kinetic_energy": "O 55%, P 39%", "motion": "stretches P–O antisymmetrically"}, {"frequency_cm-1": 1218, "symmetry": "Au", "relative_intensity": 0, "raman_active": false, "kinetic_energy": "C 69%, H 30%"}, {"frequency_cm-1": 1219, "symmetry": "Ag", "relative_intensity": null, "raman_active": true, "kinetic_energy": "C 69%, H 30%"}, {"frequency_cm-1": 1222, "symmetry": "Ag", "relative_intensity": null, "raman_active": true, "kinetic_energy": "C 68%, H 32%"}, {"frequency_cm-1": 1222, "symmetry": "Au", "relative_intensity": 0, "raman_active": false, "kinetic_energy": "C 67%, H 33%"}, {"frequency_cm-1": 1231, "symmetry": "Au", "relative_intensity": 0, "raman_active": false, "kinetic_energy": "H 76%, C 22%", "motion": "bends C₁₀H₈N₂ groups"}, {"frequency_cm-1": 1241, "symmetry": "Ag", "relative_intensity": null, "raman_active": true, "kinetic_energy": "C 59%, H 38%", "motion": "bends C₄H₁₀PO₃ groups"}, {"frequency_cm-1": 1242, "symmetry": "Au", "relative_intensity": 0, "raman_active": false, "kinetic_energy": "C 60%, H 37%", "motion": "bends C₄H₁₀PO₃ groups"}, {"frequency_cm-1": 1247, "symmetry": "Ag", "relative_intensity": null, "raman_active": true, "kinetic_energy": "H 81%, C 19%", "motion": "bends C₁₀H₈N₂ groups"}, {"frequency_cm-1": 1274, "symmetry": "Au", "relative_intensity": 6, "raman_active": false, "kinetic_energy": "H 91%", "motion": "bends C₄H₁₀PO₃ groups"}, {"frequency_cm-1": 1291, "symmetry": "Au", "relative_intensity": 0, "raman_active": false, "kinetic_energy": "C 61%, H 30%"}, {"frequency_cm-1": 1300, "symmetry": "Ag", "relative_intensity": null, "raman_active": true, "kinetic_energy": "C 76%, H 22%", "motion": "stretches C–C"}, {"frequency_cm-1": 1312, "symmetry": "Ag", "relative_intensity": null, "raman_active": true, "kinetic_energy": "C 68%, N 29%", "motion": "stretches C–N antisymmetrically"}, {"frequency_cm-1": 1318, "symmetry": "Ag", "relative_intensity": null, "raman_active": true, "kinetic_energy": "H 89%", "motion": "bends C₄H₁₀PO₃ groups"}, {"frequency_cm-1": 1348, "symmetry": "Au", "relative_intensity": 0, "raman_active": false, "kinetic_energy": "H 52%, N 24%, C 24%", "motion": "bends C₁₀H₈N₂ groups"}, {"frequency_cm-1": 1348, "symmetry": "Ag", "relative_intensity": null, "raman_active": true, "kinetic_energy": "H 73%, C 25%", "motion": "bends C₁₀H₈N₂ groups"}, {"frequency_cm-1": 1368, "symmetry": "Ag", "relative_intensity": null, "raman_active": true, "kinetic_energy": "H 82%, C 18%", "motion": "bends C₄H₁₀PO₃ groups"}, {"frequency_cm-1": 1372, "symmetry": "Au", "relative_intensity": 0, "raman_active": false, "kinetic_energy": "H 82%, C 18%", "motion": "bends C₄H₁₀PO₃ groups"}, {"frequency_cm-1": 1377, "symmetry": "Au", "relative_intensity": 0, "raman_active": false, "kinetic_energy": "H 82%, C 18%", "motion": "bends C₄H₁₀PO₃ groups"}, {"frequency_cm-1": 1379, "symmetry": "Ag", "relative_intensity": null, "raman_active": true, "kinetic_energy": "H 82%, C 18%", "motion": "bends C₄H₁₀PO₃ groups"}, {"frequency_cm-1": 1405, "symmetry": "Au", "relative_intensity": 0, "raman_active": false, "kinetic_energy": "H 82%, C 18%", "motion": "bends C₄H₁₀PO₃ groups"}, {"frequency_cm-1": 1406, "symmetry": "Ag", "relative_intensity": null, "raman_active": true, "kinetic_energy": "H 82%, C 18%", "motion": "bends C₄H₁₀PO₃ groups"}, {"frequency_cm-1": 1437, "symmetry": "Au", "relative_intensity": 2, "raman_active": false, "kinetic_energy": "C 53%, H 45%"}, {"frequency_cm-1": 1446, "symmetry": "Ag", "relative_intensity": null, "raman_active": true, "kinetic_energy": "C 51%, H 36%", "motion": "stretches C–C"}, {"frequency_cm-1": 1462, "symmetry": "Ag", "relative_intensity": null, "raman_active": true, "kinetic_energy": "H 96%", "motion": "bends C₄H₁₀PO₃ groups"}, {"frequency_cm-1": 1464, "symmetry": "Au", "relative_intensity": 0, "raman_active": false, "kinetic_energy": "H 96%", "motion": "bends C₄H₁₀PO₃ groups"}, {"frequency_cm-1": 1469, "symmetry": "Au", "relative_intensity": 0, "raman_active": false, "kinetic_energy": "H 96%", "motion": "bends C₄H₁₀PO₃ groups"}, {"frequency_cm-1": 1470, "symmetry": "Ag", "relative_intensity": null, "raman_active": true, "kinetic_energy": "H 96%", "motion": "bends C₄H₁₀PO₃ groups"}, {"frequency_cm-1": 1471, "symmetry": "Au", "relative_intensity": 0, "raman_active": false, "kinetic_energy": "H 96%", "motion": "bends C₄H₁₀PO₃ groups"}, {"frequency_cm-1": 1473, "symmetry": "Ag", "relative_intensity": null, "raman_active": true, "kinetic_energy": "H 96%", "motion": "bends C₄H₁₀PO₃ groups"}, {"frequency_cm-1": 1477, "symmetry": "Au", "relative_intensity": 0, "raman_active": false, "kinetic_energy": "H 96%", "motion": "bends C₄H₁₀PO₃ groups"}, {"frequency_cm-1": 1487, "symmetry": "Au", "relative_intensity": 0, "raman_active": false, "kinetic_energy": "H 96%", "motion": "bends C₄H₁₀PO₃ groups"}, {"frequency_cm-1": 1488, "symmetry": "Ag", "relative_intensity": null, "raman_active": true, "kinetic_energy": "H 95%", "motion": "bends C₄H₁₀PO₃ groups"}, {"frequency_cm-1": 1495, "symmetry": "Ag", "relative_intensity": null, "raman_active": true, "kinetic_energy": "H 95%", "motion": "bends C₄H₁₀PO₃ groups"}, {"frequency_cm-1": 1504, "symmetry": "Au", "relative_intensity": 2, "raman_active": false, "kinetic_energy": "H 95%", "motion": "bends C₄H₁₀PO₃ groups"}, {"frequency_cm-1": 1506, "symmetry": "Ag", "relative_intensity": null, "raman_active": true, "kinetic_energy": "H 95%", "motion": "bends C₄H₁₀PO₃ groups"}, {"frequency_cm-1": 1510, "symmetry": "Au", "relative_intensity": 0, "raman_active": false, "kinetic_energy": "C 50%, H 45%"}, {"frequency_cm-1": 1543, "symmetry": "Ag", "relative_intensity": null, "raman_active": true, "kinetic_energy": "C 56%, H 39%"}, {"frequency_cm-1": 1564, "symmetry": "Au", "relative_intensity": 1, "raman_active": false, "kinetic_energy": "C 71%, N 18%"}, {"frequency_cm-1": 1599, "symmetry": "Ag", "relative_intensity": null, "raman_active": true, "kinetic_energy": "C 83%", "motion": "stretches C–C"}, {"frequency_cm-1": 1632, "symmetry": "Ag", "relative_intensity": null, "raman_active": true, "kinetic_energy": "C 85%", "motion": "stretches C–C antisymmetrically"}, {"frequency_cm-1": 1636, "symmetry": "Au", "relative_intensity": 4, "raman_active": false, "kinetic_energy": "C 85%", "motion": "stretches C–C antisymmetrically"}, {"frequency_cm-1": 1671, "symmetry": "Au", "relative_intensity": 3, "raman_active": false, "kinetic_energy": "H 93%", "motion": "bends H₂O groups"}, {"frequency_cm-1": 1674, "symmetry": "Ag", "relative_intensity": null, "raman_active": true, "kinetic_energy": "H 94%", "motion": "bends H₂O groups"}, {"frequency_cm-1": 2649, "symmetry": "Ag", "relative_intensity": null, "raman_active": true, "kinetic_energy": "H 92%", "motion": "stretches O–H"}, {"frequency_cm-1": 2735, "symmetry": "Au", "relative_intensity": 100, "raman_active": false, "kinetic_energy": "H 93%", "motion": "stretches O–H"}, {"frequency_cm-1": 3001, "symmetry": "Au", "relative_intensity": 2, "raman_active": false, "kinetic_energy": "H 97%", "motion": "stretches C–H symmetrically"}, {"frequency_cm-1": 3001, "symmetry": "Ag", "relative_intensity": null, "raman_active": true, "kinetic_energy": "H 97%", "motion": "stretches C–H symmetrically"}, {"frequency_cm-1": 3008, "symmetry": "Ag", "relative_intensity": null, "raman_active": true, "kinetic_energy": "H 97%", "motion": "stretches C–H symmetrically"}, {"frequency_cm-1": 3008, "symmetry": "Au", "relative_intensity": 2, "raman_active": false, "kinetic_energy": "H 97%", "motion": "stretches C–H symmetrically"}, {"frequency_cm-1": 3011, "symmetry": "Au", "relative_intensity": 1, "raman_active": false, "kinetic_energy": "H 97%", "motion": "stretches C–H symmetrically"}, {"frequency_cm-1": 3013, "symmetry": "Ag", "relative_intensity": null, "raman_active": true, "kinetic_energy": "H 97%", "motion": "stretches C–H symmetrically"}, {"frequency_cm-1": 3075, "symmetry": "Au", "relative_intensity": 0, "raman_active": false, "kinetic_energy": "H 91%", "motion": "stretches C–H antisymmetrically"}, {"frequency_cm-1": 3075, "symmetry": "Ag", "relative_intensity": null, "raman_active": true, "kinetic_energy": "H 91%", "motion": "stretches C–H antisymmetrically"}, {"frequency_cm-1": 3076, "symmetry": "Ag", "relative_intensity": null, "raman_active": true, "kinetic_energy": "H 91%", "motion": "stretches C–H antisymmetrically"}, {"frequency_cm-1": 3078, "symmetry": "Au", "relative_intensity": 2, "raman_active": false, "kinetic_energy": "H 91%", "motion": "stretches C–H antisymmetrically"}, {"frequency_cm-1": 3085, "symmetry": "Ag", "relative_intensity": null, "raman_active": true, "kinetic_energy": "H 91%", "motion": "stretches C–H antisymmetrically"}, {"frequency_cm-1": 3086, "symmetry": "Au", "relative_intensity": 0, "raman_active": false, "kinetic_energy": "H 91%", "motion": "stretches C–H antisymmetrically"}, {"frequency_cm-1": 3093, "symmetry": "Au", "relative_intensity": 1, "raman_active": false, "kinetic_energy": "H 91%", "motion": "stretches C–H antisymmetrically"}, {"frequency_cm-1": 3095, "symmetry": "Ag", "relative_intensity": null, "raman_active": true, "kinetic_energy": "H 91%", "motion": "stretches C–H antisymmetrically"}, {"frequency_cm-1": 3106, "symmetry": "Au", "relative_intensity": 0, "raman_active": false, "kinetic_energy": "H 91%", "motion": "stretches C–H antisymmetrically"}, {"frequency_cm-1": 3106, "symmetry": "Ag", "relative_intensity": null, "raman_active": true, "kinetic_energy": "H 91%", "motion": "stretches C–H antisymmetrically"}, {"frequency_cm-1": 3110, "symmetry": "Ag", "relative_intensity": null, "raman_active": true, "kinetic_energy": "H 91%", "motion": "stretches C–H antisymmetrically"}, {"frequency_cm-1": 3110, "symmetry": "Au", "relative_intensity": 0, "raman_active": false, "kinetic_energy": "H 91%", "motion": "stretches C–H antisymmetrically"}, {"frequency_cm-1": 3156, "symmetry": "Au", "relative_intensity": 0, "raman_active": false, "kinetic_energy": "H 92%", "motion": "stretches C–H"}, {"frequency_cm-1": 3156, "symmetry": "Ag", "relative_intensity": null, "raman_active": true, "kinetic_energy": "H 92%", "motion": "stretches C–H"}, {"frequency_cm-1": 3189, "symmetry": "Ag", "relative_intensity": null, "raman_active": true, "kinetic_energy": "H 92%", "motion": "stretches C–H"}, {"frequency_cm-1": 3190, "symmetry": "Au", "relative_intensity": 0, "raman_active": false, "kinetic_energy": "H 92%", "motion": "stretches C–H"}, {"frequency_cm-1": 3206, "symmetry": "Au", "relative_intensity": 0, "raman_active": false, "kinetic_energy": "H 92%", "motion": "stretches C–H"}, {"frequency_cm-1": 3209, "symmetry": "Ag", "relative_intensity": null, "raman_active": true, "kinetic_energy": "H 92%", "motion": "stretches C–H"}, {"frequency_cm-1": 3229, "symmetry": "Ag", "relative_intensity": null, "raman_active": true, "kinetic_energy": "H 92%", "motion": "stretches C–H"}, {"frequency_cm-1": 3230, "symmetry": "Au", "relative_intensity": 0, "raman_active": false, "kinetic_energy": "H 92%", "motion": "stretches C–H"}, {"frequency_cm-1": 3283, "symmetry": "Au", "relative_intensity": 59, "raman_active": false, "kinetic_energy": "H 94%", "motion": "stretches O–H"}, {"frequency_cm-1": 3283, "symmetry": "Ag", "relative_intensity": null, "raman_active": true, "kinetic_energy": "H 94%", "motion": "stretches O–H"}, {"frequency_cm-1": 3523, "symmetry": "Au", "relative_intensity": 22, "raman_active": false, "kinetic_energy": "H 94%", "motion": "stretches O–H"}, {"frequency_cm-1": 3525, "symmetry": "Ag", "relative_intensity": null, "raman_active": true, "kinetic_energy": "H 94%", "motion": "stretches O–H"}]}, "structure": {"cell": {"a": 6.561, "b": 8.665, "c": 10.166, "alpha": 78.41, "beta": 84.64, "gamma": 80.74}, "sites": [["N", "2i", 0.1971, 0.9823, 0.8096], ["H", "2i", 0.0271, 0.0884, 0.2838], ["H", "2i", 0.0227, 0.5227, 0.8123], ["H", "2i", 0.032, 0.5389, 0.636], ["H", "2i", 0.0251, 0.2871, 0.0374], ["H", "2i", 0.0766, 0.349, 0.7416], ["H", "2i", 0.1712, 0.9213, 0.4972], ["H", "2i", 0.1885, 0.7221, 0.3866], ["H", "2i", 0.2587, 0.2479, -0.0084], ["H", "2i", 0.2699, 0.5279, 0.4763], ["H", "2i", 0.3184, 0.5113, 0.9571], ["H", "2i", 0.3126, 0.2975, 0.3676], ["H", "2i", 0.3453, 0.3167, 0.191], ["H", "2i", 0.3373, 0.9379, 0.32], ["H", "2i", 0.4465, 0.0466, 0.8857], ["H", "2i", 0.4527, 0.6357, 0.3747], ["H", "2i", 0.5337, 0.3715, 0.2802], ["Mn", "1a", 0, 0, 0], ["C", "2i", 0.0152, 0.5327, 0.2679], ["C", "2i", 0.1256, 0.9476, 0.7015], ["C", "2i", 0.2385, 0.9533, 0.5792], ["C", "2i", 0.2475, 0.5397, 0.2642], ["C", "2i", 0.2932, 0.6115, 0.3821], ["C", "2i", 0.3681, 0.3718, 0.2751], ["C", "2i", 0.3879, 0.021, 0.7974], ["C", "2i", 0.4371, 0.9966, 0.5644], ["C", "2i", 0.4891, 0.9703, 0.3213], ["P", "2i", 0.3278, 0.6655, 0.1075], ["O", "2i", 0.1407, 0.2002, 0.0419], ["O", "2i", 0.2296, 0.8354, 0.1074], ["O", "2i", 0.2325, 0.6062, 0.9908], ["O", "2i", 0.4377, 0.3612, 0.9116]], "relaxed_in": "r²SCAN+rVV10", "starting_structure": "a measured one from the Crystallography Open Database"}, "ground_state": {"method": "r²SCAN+rVV10", "program": "dft", "energy_above_hull_meV_per_atom": 115, "magnetic_order": "ferromagnetic", "kind_of_order_is_decided_in_this_method": false}, "notes_on_the_results": {"notes": ["The Born charges, as means over directions and each element's atoms, are −0.67 for N, 0.16 for H, 2.53 for Mn, 0.01 for C, 2.96 for P and −1.56 for O. A line's dipole needn't follow from the mean Born charges, since their principal values run from −1.17 to −0.40 for N, from −0.27 to 1.96 for H, from 2.02 to 3.09 for Mn, from −0.73 to 0.65 for C and from −2.71 to −0.89 for O.", "The lowest vibration at Γ, at 53 cm⁻¹, is too near zero to tell whether the crystal would distort.", "A proton lies in a short hydrogen bond, which harmonic vibrations describe poorly.", "The remaining notes are on the crystal's structure and ground state.", "Its volume ends 7% smaller than in the measured structure from which it began. The calculation leaves out thermal and zero-point expansion.", "The magnetic order is undecided, since the lowest states are too close to rank with confidence."]}, "run_times": {"this_property": ["r²SCAN+rVV10 finite-difference Γ-point phonons with their ground state, 2 runs (63 atoms, spin-polarised): 2.3 h (48 k-points) and 6.3 h (168 k-points) on 16 vCPUs (Intel Xeon).", "r²SCAN+rVV10 single point with Berry-phase polarisation, 190 runs (63 atoms, 120 k-points, spin-polarised): 23 s to 3.3 min each on 16 vCPUs, summing to 5.9 h.", "HSE06 single point (63 atoms, 18 k-points, spin-polarised): 2.2 min on 16 vCPUs (Intel Xeon).", "HSE06 DFPT permittivity and Born charges with their ground state (63 atoms, 18 k-points, further k-points of its own for the field's response, spin-polarised): 19 min on 32 vCPUs (Intel Xeon).", "Together these used 243 vCPU-hours."]}}